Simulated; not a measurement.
{"formula": "Hf3NiCu2", "space_group": "Cmmm", "property": "orbital make-up of the electronic states", "method": {"name": "r²SCAN, with Löwdin's projections of the states", "program": "our DFT code", "known_error": "In our tests on 61 crystals, our DFT code and VASP agreed within 0.05 eV on a centre and 1 point on a share nine times in ten, but another choice of orbitals often changes a share by 10 to 60% of itself, and typically moves a centre by 0.1 eV, or by 0.3 for an early metal's d and 0.7 for a metal's p."}, "notes": ["Our DFT code projects the states on free atoms' orbitals, made orthogonal by Löwdin's method, and our own script averages over energy, so counts and shares are approximate.", "A shell's centre is the mean energy of the middle 80% of its filled states, over all its element's atoms, and its marks are the means around their 10% and 90% points. Its count includes its share of the bonds, so a formally empty shell has one too.", "Energies are from the Fermi level, and states are counted down to −12 eV, or −17 for Hf 5d. A shell may have gaps between its marks, so its centre is a mean and needn't be a level. Weight in a distant band can pull a mark far out, and the centre too.", "Densities of states are of both spins, and are converged to about 5%, except beside narrow peaks and in dips. Those at the Fermi level are averaged over about 0.1 eV, so beside a steep edge they take in its tail.", "The rest of the states lies in shells that aren't named, such as most elements' outer s, or in no orbital, as between the atoms. Most metals' empty p shells aren't projected on, so their neighbours' counts and shares take in part of that weight.", "These states are calculated without spin–orbit coupling, which would split Hf 5d."], "caution": "The crystal's structure or ground state is in some doubt; see the notes after the results.", "structure": {"cell": {"a": 4.544, "b": 13.638, "c": 3.17}, "sites": [["Hf", "2a", 0, 0, 0], ["Hf", "4i", 0, 0.3387, 0], ["Ni", "2c", 0.5, 0, 0.5], ["Cu", "4j", 0, 0.1756, 0.5]], "relaxed_in": "r²SCAN", "starting_structure": "a calculated one from the Alexandria database"}, "values": {"filled_shells": {"Hf 5d": {"electrons_per_atom": 3.2, "centre_eV": -2.45, "lower_mark_eV": -4.8, "upper_mark_eV": -0.3}, "Ni 3d": {"electrons_per_atom": 8.8, "centre_eV": -2.49, "lower_mark_eV": -3.5, "upper_mark_eV": -1.3}, "Cu 3d": {"electrons_per_atom": 9.6, "centre_eV": -3.61, "lower_mark_eV": -4.4, "upper_mark_eV": -2.6}}, "states_at_the_fermi_level_per_eV_per_atom": 1.01, "mean_states_per_eV_per_atom_in_ranges_from_the_fermi_level": {"−1.5 to 0 eV": 0.7, "−0.3 to 0 eV": 0.88, "0 to 0.3 eV": 1.16, "0 to 1.5 eV": 0.77}, "shares_at_the_fermi_level_percent": {"Hf 5d": 69, "Ni 3d": 10, "Cu 3d": 7, "the rest": 14}, "states_at_the_fermi_level_per_eV_per_atom_of_its_element": {"Hf 5d": 1.4, "Ni 3d": 0.62, "Cu 3d": 0.21}}, "ground_state": {"method": "r²SCAN", "program": "our DFT code", "energy_above_hull_meV_per_atom": 98, "magnetic_order": "ferromagnetic", "kind_of_order_is_decided_in_this_method": false}, "notes_on_the_results": {"notes": ["Within 1.5 eV of the Fermi level the density of states, per eV and atom and averaged over about 0.1 eV, is highest (1.25) at +0.25 eV. It stays above half of that from −0.53 to +0.58 eV. Within 1.5 eV of the Fermi level it is lowest (0.28) at +0.80 eV.", "The remaining notes are on the crystal's structure and ground state.", "The magnetic order is undecided, since the lowest states are too close to rank with confidence. DFT often gives a metal weak moments that the real one lacks, so this one's may not be real."]}, "run_times": {"this_property": ["Our DFT code, r²SCAN single point with density of states, 3 runs (6 atoms, 4,725-point k-mesh for the density of states, spin-polarised): from 71 s (704 k-points) to 3.1 min (2,873 k-points) on 16 vCPUs (AMD EPYC), summing to 5.5 min."]}}